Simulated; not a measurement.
{"material": "amorphous B₀.₆Ti₀.₄O₁.₄₆N₀.₁₆ on InP", "family": "amorphous insulators on silicon, germanium and other cubic channels", "design": {"channel": "InP", "host": "B", "guest": "Ti", "share": 0.4, "nitrogen": 0.1}, "what": "one cell of amorphous B₀.₆Ti₀.₄O₁.₄₆N₀.₁₆", "formula": "Ti18B27N7O66", "method": "Quenched from the melt with the learned potential PET-MAD, which also gave the vibrations, and relaxed with its cell in r²SCAN (our DFT code). The gap with vibrations is from one snapshot, so its difference from the gap at rest is noisy. A gap is at Γ. It passes over one filled level for every 20 anions, and up to as many empty ones that are spread over fewer than ten atoms. The optical permittivity is from r²SCAN in VASP.", "check_against_measurements": {"summary": "This method failed its check, against internal photoemission from one group on 12 channels and photoemission from seven groups on silicon. Between channels, a change in the insulator's conduction edge over the channel's valence edge was 0.68 eV off (root mean square), where 0.5 was allowed and predicting no change gives 0.70. A change of insulator was 0.69 eV off for electrons, against 0.64, and 0.87 for holes, against 0.92. Without silica, both were about twice as far off as predicting no change. Against internal photoemission, the conduction edges of insulators other than silica lay 0.5 eV too low on silicon, on average, and 0.5 eV too high on germanium. Barriers for holes were 0.7 eV too high on average, and Al₂O₃'s and HfO₂'s on silicon 0.9 to 2.3 eV too high. Nine of the alloy channels weren't compared, SiGe among them. The channel's gap, which the barrier for electrons subtracts, is unchecked, as are the density, the permittivity and the bonds.", "properties": {}}, "caveats": ["By our own rule, a cell is partly crystallised if its cations' strongest Bragg peak is over half a perfect crystal's. Glassy ones have 0.15 to 0.4 of it, and some lie between.", "The hybrid's gaps of these glasses can miss those of real films by about 2 eV either way. Silica's is 9.9 eV against a measured 8.9 (Afanas'ev and Stesmans, 2000)."], "quench_ps": 14.7, "partly_crystallised": false, "density_g_cm3": 2.505, "optical_permittivity_zz": 3.54, "gap_ev": {"r2scan": 3.173, "hse06": 4.334, "dielectric_dependent_pbe0": 5.411, "dielectric_dependent_pbe0_with_vibrations": 5.294}, "cations": {"B": {"anions_around": 3.074, "median_bond_angstrom": 1.382}, "Ti": {"anions_around": 5.0, "median_bond_angstrom": 1.876}}, "largest_force_left_ev_angstrom": 0.563, "structure_from_learned_potential": {"lattice_angstrom": [[11.64, 0.0, 0.0], [0.0, 11.64, 0.0], [0.0, 0.0, 11.64]], "sites_fractional": [["O", 0.148, 0.8847, 0.7469], ["O", 0.8969, 0.1139, 0.0852], ["N", 0.0798, 0.0802, 0.2777], ["O", 0.5151, 0.879, 0.0802], ["O", 0.816, 0.8413, 0.4132], ["O", 0.9221, 0.0673, 0.7606], ["O", 0.0555, 0.2767, 0.1953], ["Ti", 0.2613, 0.9914, 0.7274], ["O", 0.2215, 0.3518, 0.059], ["O", 0.9465, 0.8966, 0.5644], ["O", 0.7695, 0.1733, 0.882], ["N", 0.8019, 0.3437, 0.5249], ["O", 0.8797, 0.6178, 0.8611], ["O", 0.4361, 0.4026, 0.8914], ["B", 0.1174, 0.9585, 0.2623], ["O", 0.0884, 0.9014, 0.1657], ["Ti", 0.9686, 0.8785, 0.0674], ["B", 0.2677, 0.0372, 0.9881], ["O", 0.8316, 0.1362, 0.3413], ["Ti", 0.4447, 0.9767, 0.1846], ["O", 0.8329, 0.0956, 0.5463], ["Ti", 0.9297, 0.1702, 0.2163], ["Ti", 0.4204, 0.7918, 0.5688], ["B", 0.6961, 0.8197, 0.7297], ["Ti", 0.9296, 0.117, 0.9146], ["O", 0.7697, 0.3048, 0.0343], ["B", 0.2922, 0.6043, 0.1405], ["O", 0.0035, 0.139, 0.4646], ["O", 0.719, 0.6707, 0.2014], ["B", 0.5828, 0.6338, 0.6853], ["B", 0.174, 0.4832, 0.7696], ["B", 0.7132, 0.5902, 0.1167], ["O", 0.632, 0.3139, 0.6581], ["O", 0.2437, 0.3941, 0.5504], ["Ti", 0.0907, 0.3713, 0.9702], ["Ti", 0.2012, 0.1946, 0.1815], ["B", 0.6924, 0.3097, 0.5512], ["O", 0.482, 0.6546, 0.6342], ["N", 0.6144, 0.3159, 0.8961], ["O", 0.8415, 0.8843, 0.1595], ["Ti", 0.8181, 0.7754, 0.2669], ["O", 0.2937, 0.3132, 0.2376], ["B", 0.8754, 0.8189, 0.5116], ["N", 0.6656, 0.928, 0.6844], ["O", 0.4918, 0.3167, 0.0719], ["B", 0.8791, 0.1316, 0.4468], ["O", 0.2284, 0.7715, 0.896], ["O", 0.2797, 0.0421, 0.8716], ["O", 0.9783, 0.4535, 0.5574], ["Ti", 0.5404, 0.3913, 0.7695], ["B", 0.5108, 0.2182, 0.1351], ["B", 0.2247, 0.1223, 0.5658], ["B", 0.9885, 0.3874, 0.1856], ["O", 0.5236, 0.1334, 0.7393], ["O", 0.4173, 0.3404, 0.6523], ["O", 0.3101, 0.0967, 0.2649], ["O", 0.5714, 0.231, 0.2364], ["Ti", 0.5718, 0.1435, 0.3643], ["O", 0.0425, 0.7292, 0.8159], ["O", 0.1355, 0.6046, 0.4302], ["B", 0.2869, 0.3915, 0.1514], ["B", 0.5113, 0.3443, 0.9609], ["O", 0.1119, 0.4861, 0.8685], ["O", 0.3591, 0.679, 0.0807], ["O", 0.2119, 0.1218, 0.0465], ["O", 0.1596, 0.5632, 0.685], ["B", 0.7864, 0.3765, 0.1244], ["B", 0.5411, 0.8962, 0.964], ["O", 0.87, 0.7109, 0.5597], ["O", 0.2488, 0.3929, 0.7536], ["O", 0.5773, 0.0552, 0.5373], ["O", 0.4677, 0.1163, 0.102], ["O", 0.0219, 0.4655, 0.2708], ["Ti", 0.6548, 0.0603, 0.8025], ["O", 0.6864, 0.6182, 0.0044], ["B", 0.2848, 0.8551, 0.3555], ["O", 0.9896, 0.9734, 0.9479], ["Ti", 0.1225, 0.5023, 0.5455], ["O", 0.1755, 0.9031, 0.3496], ["O", 0.6159, 0.2525, 0.477], ["Ti", 0.4983, 0.1895, 0.6021], ["O", 0.7957, 0.5311, 0.6181], ["O", 0.3688, 0.8902, 0.676], ["O", 0.8693, 0.3362, 0.2034], ["Ti", 0.7295, 0.6458, 0.8572], ["O", 0.4796, 0.8177, 0.8956], ["B", 0.6011, 0.9471, 0.5796], ["O", 0.3352, 0.4964, 0.1572], ["O", 0.0246, 0.2382, 0.9122], ["B", 0.7897, 0.6462, 0.6131], ["O", 0.3086, 0.945, 0.0491], ["B", 0.8587, 0.4397, 0.5649], ["O", 0.5984, 0.5472, 0.7681], ["O", 0.7335, 0.8033, 0.8422], ["N", 0.691, 0.7013, 0.6749], ["N", 0.2111, 0.1397, 0.4445], ["O", 0.1883, 0.6368, 0.183], ["O", 0.4201, 0.1666, 0.4229], ["O", 0.9673, 0.7335, 0.0059], ["B", 0.3171, 0.1356, 0.3761], ["B", 0.14, 0.7946, 0.821], ["Ti", 0.3528, 0.7998, 0.9871], ["B", 0.0992, 0.1198, 0.3951], ["O", 0.555, 0.0068, 0.2926], ["B", 0.9669, 0.6926, 0.8961], ["O", 0.3623, 0.8698, 0.2709], ["N", 0.605, 0.9878, 0.9186], ["Ti", 0.9656, 0.0408, 0.6184], ["O", 0.1377, 0.0753, 0.6328], ["O", 0.5506, 0.8565, 0.5207], ["O", 0.7357, 0.4778, 0.1451], ["Ti", 0.0749, 0.6077, 0.2866], ["B", 0.303, 0.3749, 0.6491], ["O", 0.9942, 0.4332, 0.0703], ["O", 0.953, 0.7048, 0.2732], ["B", 0.718, 0.2656, 0.9373], ["O", 0.3268, 0.1223, 0.6242], ["O", 0.3144, 0.7967, 0.4544]]}, "structure_after_r2scan": {"lattice_angstrom": [[11.206, 0.29, -0.271], [0.29, 11.765, -0.453], [-0.271, -0.453, 11.633]], "sites_fractional": [["O", 0.0908, 0.904, 0.7314], ["O", 0.9231, 0.1117, 0.0952], ["N", 0.0528, 0.0554, 0.3091], ["O", 0.5378, 0.943, 0.0803], ["O", 0.7814, 0.8429, 0.3991], ["O", 0.8647, 0.0411, 0.7662], ["O", 0.0981, 0.2642, 0.2159], ["Ti", 0.2408, 0.9719, 0.7211], ["O", 0.2522, 0.358, 0.0529], ["O", 0.9125, 0.8835, 0.561], ["O", 0.7596, 0.1637, 0.9135], ["N", 0.8153, 0.3129, 0.5121], ["O", 0.8842, 0.5953, 0.8499], ["O", 0.4382, 0.4008, 0.8878], ["B", 0.1184, 0.9517, 0.2705], ["O", 0.0967, 0.8984, 0.1637], ["Ti", 0.9706, 0.8648, 0.0652], ["B", 0.2583, 0.0621, 0.9825], ["O", 0.812, 0.1584, 0.3403], ["Ti", 0.4523, 0.014, 0.1939], ["O", 0.8872, 0.116, 0.5455], ["Ti", 0.9449, 0.1672, 0.236], ["Ti", 0.4162, 0.761, 0.5521], ["B", 0.6957, 0.7825, 0.7444], ["Ti", 0.92, 0.0968, 0.924], ["O", 0.7679, 0.29, 0.08], ["B", 0.2877, 0.6423, 0.1402], ["O", 0.0007, 0.2216, 0.4287], ["O", 0.702, 0.676, 0.1915], ["B", 0.5761, 0.6068, 0.6834], ["B", 0.1543, 0.4371, 0.7607], ["B", 0.7192, 0.5798, 0.12], ["O", 0.6699, 0.3589, 0.6624], ["O", 0.2543, 0.4044, 0.5337], ["Ti", 0.1083, 0.3178, 0.9627], ["Ti", 0.2598, 0.2349, 0.1752], ["B", 0.7039, 0.2989, 0.5666], ["O", 0.4763, 0.6271, 0.616], ["N", 0.6352, 0.3389, 0.9189], ["O", 0.8373, 0.8784, 0.1481], ["Ti", 0.8068, 0.7788, 0.2537], ["O", 0.3241, 0.3701, 0.2368], ["B", 0.8402, 0.8107, 0.498], ["N", 0.6858, 0.89, 0.7007], ["O", 0.5034, 0.353, 0.0834], ["B", 0.8855, 0.2061, 0.4707], ["O", 0.195, 0.8034, 0.8743], ["O", 0.2682, 0.032, 0.8659], ["O", 0.9751, 0.4468, 0.5081], ["Ti", 0.5526, 0.3528, 0.7727], ["B", 0.5112, 0.2667, 0.1559], ["B", 0.215, 0.1103, 0.5752], ["B", 0.0242, 0.3712, 0.1937], ["O", 0.5637, 0.19, 0.7451], ["O", 0.4209, 0.3185, 0.6404], ["O", 0.2981, 0.1195, 0.2758], ["O", 0.5883, 0.2745, 0.2526], ["Ti", 0.649, 0.1734, 0.3515], ["O", 0.0036, 0.7414, 0.7962], ["O", 0.1325, 0.622, 0.4524], ["B", 0.3079, 0.4279, 0.1379], ["B", 0.5211, 0.3687, 0.9691], ["O", 0.0997, 0.4269, 0.861], ["O", 0.3302, 0.7257, 0.0797], ["O", 0.209, 0.1637, 0.0237], ["O", 0.128, 0.5285, 0.6956], ["B", 0.808, 0.3756, 0.1534], ["B", 0.5312, 0.9282, 0.9603], ["O", 0.8342, 0.7012, 0.5282], ["O", 0.2355, 0.3514, 0.7249], ["O", 0.5679, 0.0225, 0.6], ["O", 0.4394, 0.1746, 0.1354], ["O", 0.0682, 0.4703, 0.2556], ["Ti", 0.6658, 0.0537, 0.7871], ["O", 0.6925, 0.5804, 0.0049], ["B", 0.3138, 0.8557, 0.3387], ["O", 0.9806, 0.9497, 0.9443], ["Ti", 0.1196, 0.5021, 0.5388], ["O", 0.1988, 0.901, 0.3459], ["O", 0.6266, 0.217, 0.5132], ["Ti", 0.4827, 0.1587, 0.5971], ["O", 0.7786, 0.5155, 0.5545], ["O", 0.3326, 0.8559, 0.6567], ["O", 0.9037, 0.3402, 0.2287], ["Ti", 0.7227, 0.6099, 0.8594], ["O", 0.4575, 0.8424, 0.9122], ["B", 0.6044, 0.9094, 0.6081], ["O", 0.3354, 0.5348, 0.1207], ["O", 0.0195, 0.1987, 0.8878], ["B", 0.7705, 0.63, 0.5837], ["O", 0.3027, 0.9811, 0.0566], ["B", 0.8582, 0.4267, 0.5237], ["O", 0.584, 0.5388, 0.7744], ["O", 0.7058, 0.7654, 0.8616], ["N", 0.6889, 0.6701, 0.6745], ["N", 0.2025, 0.1405, 0.4607], ["O", 0.2012, 0.6684, 0.2167], ["O", 0.4158, 0.1573, 0.4462], ["O", 0.98, 0.719, 0.9952], ["B", 0.3081, 0.1393, 0.3954], ["B", 0.0924, 0.8165, 0.8047], ["Ti", 0.3177, 0.8319, 0.979], ["B", 0.0847, 0.1346, 0.4027], ["O", 0.5804, 0.0489, 0.2938], ["B", 0.9588, 0.6827, 0.8816], ["O", 0.3939, 0.8993, 0.2716], ["N", 0.5837, 0.0026, 0.8897], ["Ti", 0.9529, 0.0129, 0.6388], ["O", 0.1223, 0.0687, 0.632], ["O", 0.5499, 0.8301, 0.5333], ["O", 0.7698, 0.4851, 0.1685], ["Ti", 0.0853, 0.6166, 0.2993], ["B", 0.3043, 0.3593, 0.6297], ["O", 0.0132, 0.3813, 0.0685], ["O", 0.9477, 0.7018, 0.2711], ["B", 0.7216, 0.2657, 0.9699], ["O", 0.3224, 0.0944, 0.637], ["O", 0.3466, 0.77, 0.4105]]}, "run_times": ["r²SCAN and HSE06 on the channel's crystal in our DFT code (8 atoms): 28 s on 16 vCPUs (AMD EPYC).", "melt, quench and vibrations of the glass with PET-MAD, 6 runs (118 atoms): 1,337 to 2,561 s each on 4 vCPUs (AMD EPYC, Intel Xeon).", "r²SCAN relaxation of the glass in our DFT code, 6 runs (118 atoms): 423 to 1,026 s each on 16 vCPUs (AMD EPYC, Intel Xeon).", "levels of the glass in our DFT code, once with HSE06 and twice with dielectric-dependent PBE0, 6 runs (118 atoms): 294 to 524 s each on 16 vCPUs (AMD EPYC, Intel Xeon).", "melt and quench of the insulator on the channel with PET-MAD, 10 runs (270 atoms): 681 to 2,494 s each on 16 vCPUs (AMD EPYC, Intel Xeon).", "r²SCAN relaxation of the stack in our DFT code, 10 runs (270 atoms): 243 to 855 s each on 16 vCPUs (AMD EPYC, Intel Xeon)."]}